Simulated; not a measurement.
{"step": "dmbd* → CH3C(CH)C(CH2)CH3* + H*", "abbreviations": {"dmbd": "2,3-dimethylbutadiene, C6H10"}, "face": "Ru(10-11)", "about": "Part of a network of reactions for the thermal atomic layer deposition of Ru on itself. The slab was cut from the crystal at rev-vdW-DF2's lattice (a = 2.711, c = 4.276 Å), and is 6.5 Å thick, with its lowest 50% of atoms held. In rev-vdW-DF2 its surface energy is 10% above that of the lowest face that was tried, (0001). In rev-vdW-DF2's tests of this slab with Cl, CO and an adatom, a finer k-mesh than the energies' moved an energy of adsorption by up to 0.02 eV (1.0%), a wider cell (where the site was the same) by 0.008 eV (0.4%), and more held layers by 0.09 eV (4.8%), where the percentages are of those energies' mean size.", "method": "Plane-wave PAW DFT in our DFT code. rev-vdW-DF2 made the structures and vibrations, from starts that learned potentials proposed, and r²SCAN+rVV10, optB88-vdW and RPBE are single points on those structures. optB88-vdW is close kin to rev-vdW-DF2, so their agreement shows little, and RPBE has no dispersion, so it binds large fragments too weakly. A star marks what is adsorbed. Each fragment is alone in its cell on a clean face, where a film that grows is crowded and rough. Energies are electronic, with no zero-point energy unless they say so. The slab is Ru56, with its lowest 28 atoms held, in a cell of 0.93 nm² by 25 Å, with a dipole correction. Its k-mesh is 2×2 shifted for structures and 3×3 for energies, which are extrapolated from a Gaussian smearing of 0.2 eV. Each energy had a search for lower electronic states. rev-vdW-DF2's also tested for a magnet, and the other methods have spin only where it found one. Wavenumbers are with the slab held still, so by the reduced mass the stretch of a bond to one of its atoms is too low, by up to about half where that atom is much the lighter. Reactants and products are each at their lowest found, and apart, from runs that aren't among those timed here. Free molecules and solids were relaxed in rev-vdW-DF2 too, in cells and meshes of their own, and each method has one cutoff for them and the slab. Atoms count as bonded within 1.22 times the sum of their covalent radii plus 0.1 Å, and hollows of different stacking aren't told apart.", "search": "The learned potential PET-MAD began 18 scans and 40 guesses with the bonds half made, and refined the lowest, which it also tried at 24 other places. Another learned potential climbed from 32 copies of the lowest tops. DFT tried 3 of the lowest paths, and a lower one may exist. Moves between sites and conformers are taken to be faster than the step. One calculator jumped between all these structures, which is the likely cause of any warning on its trajectory's energy.", "known_errors": ["Against 15 barriers of small molecules on Ru, Rh, Ir and NiAl, derived from measurements (three are those of functionals that match molecular beams, one of them RPBE), the mean absolute error was 0.41 eV (46% of the mean size) in rev-vdW-DF2, 0.50 (55%) in r²SCAN+rVV10, 0.35 (39%) in optB88-vdW and 0.16 (18%) in RPBE. On average rev-vdW-DF2 put the 7 from the gas 0.56 eV (77%) too low, the 5 splittings on the surface 0.29 eV (31%) too low and the 3 recombinations 0.28 eV (22%) too high. In rev-vdW-DF2, 29 differences between them of over 0.2 eV (0.87 on average) were 58% off, and 86% had the right sign. So rev-vdW-DF2 missed our pass mark (0.2 eV and 25%, with differences under 50% off and 85% right in sign). RPBE met it. Trends between faces are barely tested. No measured case had a halogen, a precursor or a large ligand, or was on Mo or a silicide.", "A random 162 steps were searched again on PET-MAD alone, about three times as hard and from another seed. In rev-vdW-DF2 its top was over 0.1 eV lower (about 14% of a typical barrier) in 24, and that much higher in 11. Only 10 of the lower ones were converged saddles that lead to the products, and those were at most 0.5 eV lower.", "As a test of the program alone, VASP made r²SCAN+rVV10 single points on the same structures for 1099 steps of smaller fragments without spin. Its barriers differed from our DFT code's by a mean 0.004 eV (0.6% of their mean size), and by at most 0.03."], "outcome": "The top is a saddle that was converged on DFT's forces, with a negative curvature along its mode. DFT relaxations from its two sides gave the structures before and after it. Those could stop at 0.05 eV/Å, so either may be a shelf and no true minimum.", "top_above_the_reactants_eV": {"rev-vdW-DF2": 0.31, "r²SCAN+rVV10": 0.27, "optB88-vdW": 0.48, "RPBE": 0.53, "range": "0.26 eV, 65% of their mean size (0.21 eV without RPBE)"}, "top_above_the_free_molecule_eV": {"rev-vdW-DF2": -2.44, "r²SCAN+rVV10": -2.86, "optB88-vdW": -2.13, "RPBE": -0.51, "range": "2.35 eV, 118% of their mean size (0.73 eV without RPBE)", "signs": "agree"}, "reaction_energy_eV": {"rev-vdW-DF2": -0.45, "r²SCAN+rVV10": -0.56, "optB88-vdW": -0.27, "RPBE": -0.24, "range": "0.32 eV, 84% of their mean size (0.29 eV without RPBE)", "signs": "agree"}, "rates": {"about": "By transition-state theory, at kT/h over the highest in free energy of the top and the two sides, with no tunnelling, diffusion or count of equivalent paths. Where two fragments meet, a constant is per site, and is to be multiplied by both coverages. The adsorbate's atoms vibrate harmonically on a rigid slab, with imaginary modes and those under 50 cm⁻¹ raised to that, which understates the entropy of what is loosely bound.", "°C": [200, 300, 400], "forward": {"rev-vdW-DF2_zero_point_change_to_the_top_eV": -0.2, "rev-vdW-DF2_prefactor_over_the_top_at_300_°C_per_s": "9.1e+12", "log10_rate_constant_per_s": {"rev-vdW-DF2": [11.8, 12.0, 12.3], "r²SCAN+rVV10": [12.2, 12.4, 12.5], "optB88-vdW": [9.9, 10.5, 11.0], "RPBE": [9.4, 10.1, 10.6], "range": [2.8, 2.3, 1.9], "range_without_RPBE": [2.3, 1.9, 1.5]}}, "backward": {"rev-vdW-DF2_zero_point_change_to_the_top_eV": -0.01, "rev-vdW-DF2_prefactor_over_the_top_at_300_°C_per_s": "1.1e+13", "log10_rate_constant_per_s": {"rev-vdW-DF2": [5.1, 6.5, 7.5], "r²SCAN+rVV10": [4.3, 5.9, 7.0], "optB88-vdW": [5.2, 6.6, 7.6], "RPBE": [5.0, 6.4, 7.5], "range": [0.9, 0.7, 0.6], "range_without_RPBE": [0.9, 0.7, 0.6]}}, "from_the_gas": {"about": "Of an ideal gas that is trapped at every collision, and then either leaves or takes this step, on 15 sites a nm².", "collisions_per_site_and_s_at_10_Pa": [8900.0, 8100.0, 7500.0], "log10_chance_per_collision": {"rev-vdW-DF2": [0.0, 0.0, 0.0], "r²SCAN+rVV10": [0.0, 0.0, 0.0], "optB88-vdW": [0.0, 0.0, 0.0], "RPBE": [0.0, -0.1, -0.3], "range": [0.0, 0.1, 0.3], "range_without_RPBE": [0.0, 0.0, 0.0]}}}, "in_rev-vdW-DF2": {"apart": {"dmbd*": "C to 2 Ru (×2); C to 1 Ru (×2)", "CH3C(CH)C(CH2)CH3*": "C to 3 Ru; C to 1 Ru (×2); C to 2 Ru; H to 1 Ru", "H*": "H to 3 Ru"}, "along_the_path": {"before": {"eV_against_the_top_on_the_structures_mesh": -0.25, "parting_C10–H12_Å": 1.16, "bonded": "C to 2 Ru; H to 1 Ru (×2); C to 1 Ru (×2); C to 3 Ru"}, "top": {"eV_against_the_top_on_the_structures_mesh": 0.0, "parting_C10–H12_Å": 1.57, "bonded": "C to 2 Ru; H to 1 Ru (×2); C to 1 Ru (×2); C to 3 Ru"}, "after": {"eV_against_the_top_on_the_structures_mesh": -0.59, "parting_C10–H12_Å": 2.58, "bonded": "C to 2 Ru; H to 1 Ru; C to 1 Ru (×2); C to 3 Ru; H to 2 Ru"}}, "at_the_top": {"bonds_to_the_slab_Å": {"C1–Ru(s)": [2.27, 2.3], "H3–Ru(s)": [1.97], "C4–Ru(s)": [2.14], "C9–Ru(s)": [2.16], "C10–Ru(s)": [2.07, 2.19, 2.42], "H12–Ru(s)": [1.69]}, "own_bonds_Å": {"C1–H3": 1.15, "C1–C4": 1.46, "C4–C5": 1.52, "C4–C9": 1.51, "C9–C10": 1.45, "C9–C13": 1.52}, "bader_charge_e": -0.65, "bader_charges_e": {"C1": -0.28, "C4": -0.07, "C5": 0.02, "C9": -0.07, "C10": -0.35, "C13": 0.02}, "work_function_eV": {"clean": 5.2, "with_it": 4.19}, "d_band_centre_of_the_bonded_atoms_when_clean_eV": -1.38, "largest_move_of_a_slab_atom_Å": 0.1, "wavenumbers_cm-1": "917i 108 121 147 182 189 215 225 282 316 322 367 447 472 543 560 586 652 700 830 883 949 954 984 992 1024 1055 1103 1180 1223 1258 1331 1335 1347 1409 1417 1423 1430 1750 2424 2783 2875 2901 2918 2921 2987 2994 3017", "structure_Å": "C1 0.00 0.00 1.64; H2 -0.61 -0.81 2.08; H3 1.10 -0.20 1.93; C4 -0.44 1.37 1.90; C5 -1.67 1.57 2.77; H6 -2.46 0.85 2.51; H7 -2.08 2.58 2.67; H8 -1.41 1.41 3.83; C9 0.66 2.39 2.04; C10 0.42 3.72 1.50; H11 0.80 4.58 2.10; H12 -1.10 4.08 1.40; C13 1.61 2.25 3.21; H14 1.06 2.39 4.16; H15 2.09 1.26 3.23; H16 2.41 3.01 3.17; Ru(s) -0.72 1.16 -0.21; Ru(s) 1.56 -0.23 0.01; Ru(s) 1.57 2.52 0.08; Ru(s) -0.70 3.89 -0.23; Ru(s) 1.53 5.28 0.02"}}, "notes": ["No barrier was sought between the gas and its adsorbed state."], "run_times": ["a search for a fragment's poses with the learned potential PET-MAD (72 atoms): 369 s on 16 vCPUs (AMD EPYC).", "a search for a step's saddles with the learned potential PET-MAD (72 atoms): 586 s on 16 vCPUs (Intel Xeon).", "rev-vdW-DF2 search for a saddle and its ends in our DFT code, with the learned potential PET-MAD choosing the steps (72 atoms): 795 s on 16 vCPUs (Intel Xeon).", "rev-vdW-DF2 relaxation of a slab in our DFT code (56 atoms): 27 s on 16 vCPUs (AMD EPYC).", "rev-vdW-DF2 single point on a slab in our DFT code, with a search for lower electronic states, 3 runs (56 to 72 atoms): 19 to 386 s each on 16 vCPUs (AMD EPYC).", "r²SCAN+rVV10 single point on a slab in our DFT code, with a search for lower electronic states, 2 runs (56 to 72 atoms): 107 to 292 s each on 16 vCPUs (AMD EPYC, Intel Xeon).", "optB88-vdW single point on a slab in our DFT code, with a search for lower electronic states, 2 runs (56 to 72 atoms): 62 to 68 s each on 16 vCPUs (Intel Xeon).", "RPBE single point on a slab in our DFT code, with a search for lower electronic states, 2 runs (56 to 72 atoms): 29 to 131 s each on 16 vCPUs (AMD EPYC, Intel Xeon).", "searches for saddles and their ends with a learned potential, and not DFT (72 atoms): 7 s on one shared H100.", "rev-vdW-DF2 force constants of an adsorbate by finite differences in our DFT code, 3 runs (72 atoms): 313 to 564 s each on 16 vCPUs (AMD EPYC, Intel Xeon)."]}